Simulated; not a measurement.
{"formula": "Ba3PBr2", "space_group": "Fddd", "property": "plasma frequency and Fermi velocity", "method": {"name": "r²SCAN+rVV10", "program": "The DFT code and BoltzTraP2 26.3.1", "known_error": "In our tests on 28 metals, its plasma frequencies missed the measured ones by 13% in the median and were mostly too high, most of all in the magnets Fe and FeSn, at 1.7 and 2.6 times the measured."}, "notes": ["BoltzTraP2 interpolated the bands from 840 irreducible k-points. The sums over the Fermi surface are at 300 K, without spin–orbit coupling. The plasma frequency is Drude's, unscreened. All electrons are taken to have one mean free path λ, which isn't calculated. Correlations that make electrons heavier are left out."], "values": {"plasma_frequency_eV": 2.85, "rms_fermi_velocity_1e5_m_per_s": 5.59, "resistivity_times_mean_free_path_1e-16_ohm_m2": 35.2, "lowest_plasma_frequency_eV": 2.74, "highest_plasma_frequency_eV": 2.92, "resistivity_times_mean_free_path_along_best_axis_1e-16_ohm_m2": 33.2, "resistivity_times_mean_free_path_along_worst_axis_1e-16_ohm_m2": 39.1}, "structure": {"origin_choice": 2, "cell": {"a": 9.35, "b": 13.181, "c": 27.864}, "sites": [["Ba", "16e", 0.3508, 0.125, 0.125], ["Ba", "32h", 0.1147, 0.3637, 0.2127], ["P", "16g", 0.125, 0.125, 0.0414], ["Br", "16g", 0.125, 0.125, 0.3765], ["Br", "16g", 0.125, 0.125, 0.5442]], "relaxed_in": "r²SCAN+rVV10", "starting_structure": "a calculated one from the Alexandria database"}, "ground_state": {"method": "r²SCAN+rVV10", "program": "dft", "energy_above_hull_meV_per_atom": 0, "magnetic_order": "none"}, "notes_on_the_results": {"notes": ["The plasma frequency is 2.92 eV along b, 2.88 along a and 2.74 along c, with a root mean square of 2.85. On their own k-mesh, these sums have 0.36 states per eV and atom at the Fermi level.", "The resistivity times λ is 33.2 × 10⁻¹⁶ Ω m² along a, 33.8 along b and 39.1 along c, with a harmonic mean of 35.2."]}, "run_times": {"this_property": ["r²SCAN+rVV10 single point with band energies, 9 runs (24 atoms, 48 k-points): from 20 s (bands at 54 k-points) to 2.5 min (bands at 331 k-points) on 16 vCPUs, summing to 14 min.", "BoltzTraP2, band interpolation and Boltzmann transport, 5 runs (24 atoms, 8 bands): from 2 s (26 irreducible k-points) to 5 s (840 irreducible k-points) on 4 vCPUs (AMD EPYC), summing to 13 s.", "Together these used 3.7 vCPU-hours."]}}